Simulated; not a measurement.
{"molecule": "LaCp3", "what": "How tris(cyclopentadienyl)lanthanum ionises, takes up an electron and breaks into ions, in the gas", "formula": "C15H15La", "ligands": {"Cp": "cyclopentadienyl"}, "about": "Each species is calculated as one molecule in vacuum, in its lowest form found. Molecules are chosen to fill series, and some have never been made.", "series": ["The ions of MCp3, in the gas", "The ions of LaCp2X, in the gas", "The ions of LaX3, in the gas", "The ions of LaCpₙ, in the gas", "The ions of LaCp₃₋ₙHₙ, in the gas", "The ions of LaCp₃₋ₙ(SiH3)ₙ, in the gas", "The ions of LaCp₃₋ₙBrₙ, in the gas", "The ions of LaCp₃₋ₙ(SH)ₙ, in the gas", "Ions by the loss of Cp from MCp3, in the gas", "Ions by the loss of Cp from LaCp2X, in the gas", "Ions by the loss of X from LaCp2X, in the gas", "Ions by the loss of X from LaX3, in the gas", "Ions by the loss of Cp from LaCpₙ, in the gas"], "method": {"program": "PySCF 2.15.1, with density fitting. Our own code converges most of its orbitals, by direct minimisation, moves the atoms, and does some of its sums in a faster order.", "structures": "Relaxed in ωB97X-D3(BJ) and def2-TZVP (def2-SVP on C and H past 12 atoms), with core potentials beyond Kr, and with diffuse s and p functions for an anion. Differences of its forces gave the harmonic vibrations. Hirshfeld's charges and spins rest on spherical, spin-restricted Hartree–Fock atoms in their ground configurations, with fractional fillings.", "search": "A neutral's shapes, conformers and spins were searched with the learned potential OrbMol-v2, and then with DFT. Each ion was relaxed in its likely spins, first in def2-SVP, from the neutral's structure, from forms that the potential proposed and, with up to 8 atoms, from stretched and bent ones. It's the lowest form that any start reached, even if its bonds changed. Other isomers weren't searched for, and may lie lower.", "energies": "Differences of single points on those structures, with all electrons and scalar relativity (X2C), in x2c-TZVPPall with diffuse s, p and d functions (on H, x2c-TZVPall with a diffuse s). Each electronic state is the lowest found in ωB97X-D3(BJ), and the other methods start from it. Open shells are unrestricted, and so is a singlet where that was found to lower it. The main method is ωB97M-V, whose VV10 term is added after convergence, and B2GP-PLYP is a double hybrid. Each species has the spin that is lowest in ωB97M-V, unless all three other functionals put another lower. PBE0, and r²SCAN more so, tend to spread a hole or an extra electron too widely, which makes such ions too stable. An anion counts only if it holds its electron, in ωB97M-V and at its own structure, since the energy of one that doesn't depends on the basis.", "shared_terms": "Every method's value includes the same spin–orbit shift, from two-component X2C with Boettger's screening, in a split-valence basis, with 30% exact and 70% non-collinear Slater exchange, whose spin part is scaled where a transition metal's spin would otherwise change. In tests that scaling itself lowered a state by up to 0.14 eV (2% of an ionisation energy), and which states had it isn't recorded. The shift can also miss much of a degenerate level's lowering, which matters most in small radicals of heavy metals. Adiabatic values and thresholds are for 0 K, with the same unscaled zero-point energies. Vertical ones have none. An affinity is positive where the anion lies below the neutral.", "neutrals_whose_search_was_refined_in_PBE0-D3(BJ)_in_dft": ["LaCp3", "LaCp2", "Cp"]}, "checks_against_measurements": ["On 24 measured vertical ionisation energies of transition metals' compounds (d⁰ and d¹⁰ halides and oxides, metallocenes and two carbonyls), ωB97M-V is off by a mean of 0.22 eV (2.3%), which passes the limit of 5% that was set beforehand, as do its trends. It had no case like this one, so this counts as unchecked.", "On 23 measured adiabatic ionisation energies of transition metals' compounds (small oxides, carbonyls, Cp compounds and three monofluorides), ωB97M-V is off by a mean of 0.22 eV (2.9%), which passes the limit of 5% that was set beforehand, as do its trends. It had no case like this one, so this counts as unchecked.", "On 36 measured adiabatic electron affinities of transition metals' compounds (mostly oxides and carbonyls, with only two halides), ωB97M-V is off by a mean of 0.20 eV (9.8%), which passes the limit of 12% that was set beforehand, as do its trends. It had no case like this one, so this counts as unchecked.", "On 14 measured vertical detachment energies (two thirds of them of metal halides' closed-shell anions), ωB97M-V is off by a mean of 0.13 eV (2.7%), but that is too few to judge. It gave no value for 1 more. Its mean signed error is -2.0%, and its largest is 0.22 eV. Its differences between related molecules are 17% off, and 5 of the 5 that are clearly not zero have the right sign. The other methods' mean errors are PBE0-D3(BJ) 11.1% on 14, r²SCAN-D4 15.0% on 14, B2GP-PLYP-D3(BJ) 5.4% on 14, CCSD(T) 1.2% on 14.", "On 16 measured thresholds of dissociative ionisation (of halomethanes, three hydrides and three carbonyls), ωB97M-V is off by a mean of 0.25 eV (2.1%), which passes the limit of 3% that was set beforehand, as do its trends. It had no case like this one, so this counts as unchecked.", "Vertical affinities and the other thresholds have no check of their own."], "check_of_the_search": "120 of these molecules, of up to 25 atoms, were drawn at random and calculated again from other starts, with twice the search. Of 63 main-group ones, 59 kept their ionisation energies and adiabatic affinity within 0.05 eV (about 0.5% of an ionisation energy), and in 1 a value changed by over 0.2 eV or only one search found the ion. Of 57 with a transition metal, 54 kept their ionisation energies and adiabatic affinity within 0.05 eV (about 0.5% of an ionisation energy), and in none a value changed by over 0.2 eV or only one search found the ion.", "check_in_a_second_code": "Psi4 1.11 repeated ωB97M-V's single points for 56 small molecules drawn at random, from its own first guess and with no search for the electronic state. Of 99 adiabatic ionisation energies and affinities, 88 agree within 0.02 eV (about 0.2% of an ionisation energy, or 1% of an affinity), and 9 differ by over 0.1 eV. In 8 of those Psi4's total energies are the higher, as they would be if it stopped in a higher state. The median difference is 0.3 meV. ", "doubts": ["Some of these results are doubtful; see the notes after them."], "ionisation": {"vertical_ionisation_energy": {"eV": {"ωB97M-V": 7.68, "PBE0-D3(BJ)": 7.24, "r²SCAN-D4": 7.07, "B2GP-PLYP-D3(BJ)": 7.33}, "agreement": "They agree on its sign, and span 0.61 eV (8% of ωB97M-V's).", "of_which_eV": {"spin–orbit": 0.0}}, "adiabatic_ionisation_energy": {"eV": {"ωB97M-V": 7.48, "PBE0-D3(BJ)": 7.2, "r²SCAN-D4": 7.06, "B2GP-PLYP-D3(BJ)": 7.4}, "agreement": "They agree on its sign, and span 0.42 eV (6% of ωB97M-V's).", "of_which_eV": {"zero-point": -0.03, "spin–orbit": 0.01}}, "the_ion's_relaxation_from_the_neutral's_structure_in_ωB97M-V_eV": -0.17, "the_orbital_that_is_emptied_in_ωB97M-V": {"percent_on": {"C 2p": 97}, "rms_radius_Å": 3.0, "without_that_electron_it_is_a": "doublet"}}, "attachment": {"vertical_electron_affinity": {"eV": {"ωB97M-V": 0.16, "PBE0-D3(BJ)": 0.31, "r²SCAN-D4": 0.41, "B2GP-PLYP-D3(BJ)": 0.28}, "agreement": "They agree on its sign, and span 0.25 eV (156% of ωB97M-V's).", "of_which_eV": {"spin–orbit": 0.0}}, "adiabatic_electron_affinity": {"eV": {"ωB97M-V": 0.37, "PBE0-D3(BJ)": 0.49, "r²SCAN-D4": 0.62, "B2GP-PLYP-D3(BJ)": 0.49}, "agreement": "They agree on its sign, and span 0.25 eV (68% of ωB97M-V's).", "of_which_eV": {"zero-point": 0.08, "spin–orbit": 0.02}}, "anion's_vertical_detachment_energy": {"eV": {"ωB97M-V": 0.29, "PBE0-D3(BJ)": 0.43, "r²SCAN-D4": 0.52, "B2GP-PLYP-D3(BJ)": 0.42}, "agreement": "They agree on its sign, and span 0.23 eV (79% of ωB97M-V's).", "of_which_eV": {"spin–orbit": 0.0}}, "the_ion's_relaxation_from_the_neutral's_structure_in_ωB97M-V_eV": -0.1, "the_extra_electron's_orbital_in_the_relaxed_anion_in_ωB97M-V": {"percent_on": {"La 5d": 68, "La 6s": 16, "C 2p": 12}, "rms_radius_Å": 2.6, "without_that_electron_it_is_a": "singlet"}}, "breaking": {"a_threshold_is": "The least energy that an electron has to bring, for two parts at rest in their lowest forms. An ion can appear later than that, since no barrier or rate of breaking is calculated, and attachment happens only at the molecule's resonances, which aren't calculated either. A negative threshold means that the step gives out energy. To break a bond into neutrals or an ion pair, an electron usually has to excite the molecule first, which can take several eV more than the energy given. Only the breaks that are listed were calculated, and another, such as one within a ligand or the loss of H2 or HX, may need less.", "breaks": [{"parts": [{"species": "LaCp2", "name": "bis(cyclopentadienyl)lanthanum", "spins": {"LaCp2": "doublet", "LaCp2⁺": "singlet", "LaCp2⁻": "singlet"}, "in_ωB97M-V_eV": {"adiabatic ionisation energy": 4.52, "adiabatic electron affinity": 0.39}}, {"species": "Cp", "name": "cyclopentadienyl radical", "spins": {"Cp": "doublet", "Cp⁺": "triplet", "Cp⁻": "singlet"}, "in_ωB97M-V_eV": {"adiabatic ionisation energy": 8.32, "adiabatic electron affinity": 1.78}}], "thresholds": [{"bond dissociation energy at 0 K": "LaCp3 → LaCp2 + Cp", "eV": {"ωB97M-V": 4.38, "PBE0-D3(BJ)": 4.09, "r²SCAN-D4": 3.97, "B2GP-PLYP-D3(BJ)": 4.43}, "agreement": "They agree on its sign, and span 0.46 eV (11% of ωB97M-V's).", "of_which_eV": {"zero-point": -0.18, "spin–orbit": 0.02}}, {"dissociative ionisation": "e⁻ + LaCp3 → LaCp2⁺ + Cp + 2 e⁻", "eV": {"ωB97M-V": 8.91, "PBE0-D3(BJ)": 8.7, "r²SCAN-D4": 8.68, "B2GP-PLYP-D3(BJ)": 9.02}, "agreement": "They agree on its sign, and span 0.34 eV (4% of ωB97M-V's).", "of_which_eV": {"zero-point": -0.14, "spin–orbit": 0.02}, "dissociation_energy_of_LaCp3⁺_into_these_in_ωB97M-V_eV": 1.42}, {"dissociative ionisation": "e⁻ + LaCp3 → LaCp2 + Cp⁺ + 2 e⁻", "eV": {"ωB97M-V": 12.7, "PBE0-D3(BJ)": 12.33, "r²SCAN-D4": 12.16, "B2GP-PLYP-D3(BJ)": 12.61}, "agreement": "They agree on its sign, and span 0.54 eV (4% of ωB97M-V's).", "of_which_eV": {"zero-point": -0.1, "spin–orbit": 0.02}, "dissociation_energy_of_LaCp3⁺_into_these_in_ωB97M-V_eV": 5.22}, {"dissociative attachment": "e⁻ + LaCp3 → LaCp2⁻ + Cp", "eV": {"ωB97M-V": 4.0, "PBE0-D3(BJ)": 3.61, "r²SCAN-D4": 3.45, "B2GP-PLYP-D3(BJ)": 3.99}, "agreement": "They agree on its sign, and span 0.55 eV (14% of ωB97M-V's).", "of_which_eV": {"zero-point": -0.21, "spin–orbit": -0.02}, "dissociation_energy_of_LaCp3⁻_into_these_in_ωB97M-V_eV": 4.36}, {"dissociative attachment": "e⁻ + LaCp3 → LaCp2 + Cp⁻", "eV": {"ωB97M-V": 2.6, "PBE0-D3(BJ)": 2.36, "r²SCAN-D4": 2.28, "B2GP-PLYP-D3(BJ)": 2.59}, "agreement": "They agree on its sign, and span 0.32 eV (12% of ωB97M-V's).", "of_which_eV": {"zero-point": -0.18, "spin–orbit": 0.02}, "dissociation_energy_of_LaCp3⁻_into_these_in_ωB97M-V_eV": 2.97}, {"ion pair": "e⁻ + LaCp3 → LaCp2⁺ + Cp⁻ + e⁻", "eV": {"ωB97M-V": 7.12, "PBE0-D3(BJ)": 6.97, "r²SCAN-D4": 6.99, "B2GP-PLYP-D3(BJ)": 7.19}, "agreement": "They agree on its sign, and span 0.22 eV (3% of ωB97M-V's).", "of_which_eV": {"zero-point": -0.14, "spin–orbit": 0.02}}]}], "notes": ["In ωB97M-V the lowest dissociative ionisation here is e⁻ + LaCp3 → LaCp2⁺ + Cp + 2 e⁻, at 8.91 eV. It's the lowest in the other methods too.", "In ωB97M-V the lowest dissociative attachment here is e⁻ + LaCp3 → LaCp2 + Cp⁻, at 2.60 eV. It's the lowest in the other methods too."]}, "structures": [{"species": "LaCp3", "spin": "singlet", "in_ωB97X-D3(BJ)": {"parts": [{"part": "La", "count": 1, "Hirshfeld_charge_e": 0.63}, {"part": "Cp", "count": 3, "distances_Å": {"La–C": [2.797, 2.797, 2.803, 2.803, 2.823]}, "Hirshfeld_charge_e": -0.21}], "angles_degrees": {"Cp–La–Cp": [120]}, "zero_point_energy_eV": 6.878, "atoms_Å": "La 0.000 0.000 0.000; C -1.678 0.920 -2.040; C -0.966 -0.152 -2.621; C 0.390 0.249 -2.765; C 0.507 1.575 -2.287; C -0.764 1.987 -1.823; H -2.745 0.935 -1.812; H -1.385 -1.115 -2.919; H 1.191 -0.344 -3.213; H 1.418 2.174 -2.275; H -1.010 2.971 -1.416; C 2.579 -0.344 1.045; C 2.681 0.780 0.180; C 1.959 1.845 0.763; C 1.409 1.383 1.990; C 1.808 0.037 2.168; H 3.054 -1.316 0.894; H 3.233 0.817 -0.760; H 1.853 2.850 0.351; H 0.825 1.978 2.695; H 1.562 -0.596 3.021; C -1.228 -2.502 0.299; C -2.314 -1.614 0.118; C -2.386 -0.773 1.254; C -1.356 -1.161 2.154; C -0.642 -2.228 1.565; H -0.926 -3.294 -0.391; H -2.978 -1.581 -0.746; H -3.134 0.004 1.430; H -1.162 -0.721 3.133; H 0.202 -2.758 2.009"}}, {"species": "LaCp3⁺", "spin": "doublet", "⟨S²⟩_in_ωB97M-V": 0.77, "starts_relaxed": {"by the learned potential": 28, "by DFT": 2}, "in_ωB97X-D3(BJ)": {"parts": [{"part": "La", "count": 1, "Hirshfeld_charge_e": 0.65, "Hirshfeld_spin": 0.0}, {"part": "Cp", "count": 1, "distances_Å": {"La–C": [2.733, 2.734, 2.762, 2.768, 2.786]}, "Hirshfeld_charge_e": -0.01, "Hirshfeld_spin": 0.11}, {"part": "Cp", "count": 1, "distances_Å": {"La–C": [2.898, 2.908, 2.911, 2.92, 2.931]}, "Hirshfeld_charge_e": 0.37, "Hirshfeld_spin": 0.77}, {"part": "Cp", "count": 1, "distances_Å": {"La–C": [2.738, 2.743, 2.752, 2.777, 2.779]}, "Hirshfeld_charge_e": -0.01, "Hirshfeld_spin": 0.12}], "angles_degrees": {"Cp–La–Cp": [115, 129]}, "zero_point_energy_eV": 6.848, "atoms_Å": "La 0.000 0.000 0.000; C 1.649 -2.089 0.737; C 2.141 -0.984 1.487; C 2.707 -0.055 0.576; C 2.569 -0.582 -0.731; C 1.916 -1.844 -0.630; H 1.203 -2.997 1.149; H 2.168 -0.911 2.575; H 3.213 0.876 0.842; H 2.946 -0.128 -1.650; H 1.702 -2.522 -1.458; C -2.242 0.959 1.627; C -1.110 1.721 2.064; C -0.278 0.864 2.776; C -0.866 -0.483 2.737; C -2.043 -0.418 2.012; H -3.133 1.361 1.144; H -0.985 2.799 1.947; H 0.628 1.139 3.318; H -0.460 -1.361 3.243; H -2.749 -1.232 1.840; C -1.444 -0.900 -2.151; C -2.342 -0.026 -1.492; C -1.842 1.301 -1.624; C -0.639 1.241 -2.371; C -0.397 -0.117 -2.706; H -1.569 -1.978 -2.273; H -3.286 -0.314 -1.026; H -2.335 2.212 -1.280; H -0.037 2.095 -2.688; H 0.425 -0.488 -3.319"}}, {"species": "LaCp3⁻", "spin": "doublet", "⟨S²⟩_in_ωB97M-V": 0.75, "starts_relaxed": {"by the learned potential": 28, "by DFT": 2}, "in_ωB97X-D3(BJ)": {"parts": [{"part": "La", "count": 1, "Hirshfeld_charge_e": 0.42, "Hirshfeld_spin": 0.63}, {"part": "Cp", "count": 3, "distances_Å": {"La–C": [2.839, 2.843, 2.844, 2.856, 2.856]}, "Hirshfeld_charge_e": -0.47, "Hirshfeld_spin": 0.12}], "angles_degrees": {"Cp–La–Cp": [120]}, "zero_point_energy_eV": 6.794, "atoms_Å": "La 0.000 0.000 0.000; C 0.476 -1.204 -2.531; C 0.250 -2.306 -1.665; C -1.110 -2.297 -1.284; C -1.738 -1.189 -1.911; C -0.757 -0.519 -2.687; H 1.424 -0.942 -3.003; H 1.007 -3.017 -1.327; H -1.591 -2.999 -0.599; H -2.791 -0.913 -1.823; H -0.920 0.375 -3.290; C -0.515 -1.398 2.423; C 0.070 -0.177 2.850; C 1.430 -0.182 2.465; C 1.697 -1.405 1.798; C 0.494 -2.158 1.778; H -1.552 -1.703 2.580; H -0.451 0.637 3.358; H 2.145 0.629 2.623; H 2.661 -1.717 1.390; H 0.366 -3.147 1.335; C -0.994 2.486 -0.995; C 0.367 2.477 -1.374; C 1.155 2.592 -0.199; C 0.270 2.676 0.907; C -1.060 2.606 0.418; H -1.849 2.388 -1.668; H 0.750 2.368 -2.391; H 2.245 2.626 -0.157; H 0.562 2.774 1.954; H -1.972 2.648 1.017"}}], "notes_on_the_results": {"doubts": ["ωB97M-V lies 0.35 eV outside the other functionals' range for the vertical ionisation energy, so the main value is unsure. In smaller compounds of transition metals where it did so, CCSD(T) usually lay towards the others.", "The triplet of LaCp2⁻ lies too close to its singlet to be sure of its spin.", "In ωB97M-V, LaCp2⁻ is a mixture of spins (⟨S²⟩ is 0.59, against 0.00 for a pure singlet), and no energy is corrected for that."]}, "run_times": ["ωB97X-D3(BJ) relaxations of a neutral species, with its vibrations, and its single points in four functionals and with spin–orbit coupling, and its ions at that structure, its Hartree–Fock orbitals and its dipole in small fields, in PySCF (31 atoms): 1,729 s on 32 vCPUs (AMD EPYC).", "search over the ions' shapes, conformers and spins, with the learned potential OrbMol-v2, 3 runs (10 to 31 atoms): 28 to 345 s each on 4 vCPUs (AMD EPYC).", "ωB97X-D3(BJ) relaxations of a cation, with its vibrations, and its single points in four functionals and with spin–orbit coupling, in PySCF (31 atoms): 1,948 s on 32 vCPUs (AMD EPYC).", "ωB97X-D3(BJ) relaxations of an anion, with its vibrations, and its single points in four functionals and with spin–orbit coupling, in PySCF (31 atoms): 5,642 s on 32 vCPUs (AMD EPYC).", "ωB97X-D3(BJ) relaxations of a neutral species, with its vibrations, and its single points in four functionals and with spin–orbit coupling, and its ions at that structure, its Hartree–Fock orbitals and its dipole in small fields, in PySCF (21 atoms): 1,890 s on 16 vCPUs (AMD EPYC).", "ωB97X-D3(BJ) relaxations of a cation, with its vibrations, and its single points in four functionals and with spin–orbit coupling, in PySCF (21 atoms): 877 s on 16 vCPUs (AMD EPYC).", "ωB97X-D3(BJ) relaxations of an anion, with its vibrations, and its single points in four functionals and with spin–orbit coupling, in PySCF (21 atoms): 1,749 s on 16 vCPUs (AMD EPYC).", "ωB97X-D3(BJ) relaxations of a neutral species, with its vibrations, and its single points in four functionals and with spin–orbit coupling, and its ions at that structure, its Hartree–Fock orbitals and its dipole in small fields, in PySCF (10 atoms): 519 s on 4 vCPUs (AMD EPYC).", "ωB97X-D3(BJ) relaxations of a cation, with its vibrations, and its single points in four functionals and with spin–orbit coupling, in PySCF (10 atoms): 537 s on 4 vCPUs (AMD EPYC).", "ωB97X-D3(BJ) relaxations of an anion, with its vibrations, and its single points in four functionals and with spin–orbit coupling, in PySCF (10 atoms): 441 s on 4 vCPUs (AMD EPYC)."]}